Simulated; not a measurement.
{"title": "C₂H₅* → C₂H₅(g), at a surface Ga atom on GaP(110)", "sort": "desorption of a radical", "process": "epitaxy on GaP from the vapour, or its doping, pretreatment or contamination", "equation": "C₂H₅* → C₂H₅(g)", "surface": "GaP(110): unreconstructed, and the face of cleavage rather than the usual one of growth. It is clean but for the reacting site. The site is two bonded surface atoms (Ga and P), of which the first bears C₂H₅ and the second nothing. The step takes place at the first of those two atoms. In the equation, * marks a group on the surface.", "series": [{"series": "desorption of a radical, as the reaction changes (crystal: GaP; face: (110); cover of the other sites: none; other atom's group: nothing; at a surface Ga atom)", "what_changes": "the reaction", "here": "C₂H₅* → C₂H₅(g)"}, {"series": "desorption of a radical, as the crystal changes (reaction: C₂H₅* → C₂H₅(g); face: (110); cover of the other sites: none; other atom's group: nothing)", "what_changes": "the crystal", "here": "GaP, at a surface Ga atom"}, {"series": "desorption of a radical, as the face changes (reaction: C₂H₅* → C₂H₅(g); crystal: GaP; cover of the other sites: none; other atom's group: nothing; at a surface Ga atom)", "what_changes": "the face", "here": "(110)"}], "method": {"slab": "The slab has 5 atomic layers, and was built at the bulk's r²SCAN+rVV10 lattice constants. Its lowest layer is held, as is the underside's ending of H. The top's reconstruction and cover were chosen, and weren't tested against others. For this record DFT relaxed all but the 24 held atoms of the slab's 79 (Ga₃₀P₃₀C₂H₁₇), in a periodic cell of 11.53 by 10.87 Å at 90° (1.25 nm²) that is 25 Å high.", "dft": "Plane-wave PAW DFT in our DFT code, with a cutoff of 510 eV (around which the plane waves fade out), a 2×2 mesh of k-points shifted from Γ by 0.5 and 0.5 of a step, Gaussian smearing of 0.02 eV and a dipole correction. Each gas is one molecule in a box, at the same cutoff. Structures were converged on r²SCAN+rVV10's own forces, to 0.03 eV/Å unless a doubt says otherwise, by our optimiser, in which a learned potential only chooses the next point. Each energy is then a single point with a search for lower electronic states, magnetic ones included. The values in HSE06-D3(BJ), rev-vdW-DF2, RPBE and ωB97M-V are such single points on r²SCAN+rVV10's structures, and not those methods' own minima or saddles. RPBE has no dispersion term, so can put a state that dispersion binds, as it does a large adsorbed molecule, far too high.", "search": "Where a state's sites or forms were searched, that was done with the potential PET-MAD (PET-MAD-S 1.6, learned from r²SCAN without spin), with D3(BJ) added. DFT relaxed the lowest few, and its lowest is given, passing over any that were seen to have split or swapped atoms. A lower form may exist."}, "known_errors": ["Too few measurements were found to check this sort of step. Against the measured barrier to methyl's desorption from GaAs(001), whose face and coverage needn't be ours, r²SCAN+rVV10 was 0.37 eV too low (19% of its size). On the same structures the error was 0.26 eV (13%) in HSE06-D3(BJ), 0.36 eV (18%) in rev-vdW-DF2, 0.74 eV (38%) in RPBE.", "On our structures, mostly of non-metals, VASP's single points repeated 133 of r²SCAN+rVV10's barriers to 0.008 eV on average (1% of their mean size), and 159 reaction energies to 0.012 eV (1%). A finer k-mesh moved such values by under 0.01 eV on average (under 1%), and by 0.17 eV at most.", "Energies are electronic ones, extrapolated to no smearing, with no zero-point, thermal or entropy terms and no spin–orbit coupling. They hold for this slab and coverage, and the slab's size wasn't varied for this case."], "values": [{"quantity": "desorption energy", "definition": "The energy that it takes to break the Ga–C bond and carry the radical to the gas, with the surface relaxed before and after. No path between the two was calculated.", "eV": {"r²SCAN+rVV10": 1.09, "HSE06-D3(BJ)": 1.16, "rev-vdW-DF2": 1.16, "RPBE": 0.62}, "agreement": "The slab's 3 methods with dispersion agree on the sign, and span 0.07 eV, or 6% of r²SCAN+rVV10's value. RPBE, without dispersion, has the same sign as r²SCAN+rVV10."}], "states": {"about": "All of these are r²SCAN+rVV10's, unless a key names another method. An atom's number is its place in the cell, and a bonded neighbour is any atom within about 1.3 times the sum of the covalent radii, which at a saddle can be a mere contact. Atoms' moments are Hirshfeld's. A slab's gap and edges are those of the whole thin slab at its k-points, surface states and underside included, so they aren't the material's own. Those points omit Γ, so they can overstate even the slab's gap, and serve only to compare states. Where a molecule has no bound empty level, its LUMO is a state of its box. The dipole is the whole cell's, and is positive where its positive end is on top.", "each": [{"state": "the surface before", "formula": "Ga₃₀P₃₀C₂H₁₇", "forms_relaxed_by_dft": 2, "bonded_neighbours_Å": {"Ga5": "C73 1.97, P2 2.35, P17 2.40, P3 2.45", "C73": "H78 1.09, H79 1.09, C74 1.53, Ga5 1.97"}, "bader_charges_e": {"Ga5": 1.02, "C73": -0.34}, "moments_muB": {"cell": 1.0, "P3": 0.64}, "gap_eV": {"r²SCAN+rVV10": 0.68, "HSE06-D3(BJ)": 1.14}, "band_edges_from_the_vacuum_eV": {"r²SCAN+rVV10": {"highest_filled": -5.63, "lowest_empty": -4.95}, "HSE06-D3(BJ)": {"highest_filled": -5.88, "lowest_empty": -4.74}}, "dipole_e_Å": -0.18, "positions_Å": "P2 3.82 1.11 15.18; P3 7.63 1.43 14.82; Ga5 5.56 2.69 15.13; P17 5.77 3.96 13.10; C73 5.75 3.66 16.84; C74 5.94 2.70 18.01; H78 6.59 4.35 16.75; H79 4.86 4.27 16.97"}, {"state": "the surface after", "formula": "Ga₃₀P₃₀H₁₂", "forms_relaxed_by_dft": 2, "bonded_neighbours_Å": {"Ga5": "P2 2.31, P3 2.31, P17 2.32"}, "bader_charges_e": {"Ga5": 0.84}, "gap_eV": {"r²SCAN+rVV10": 1.87, "HSE06-D3(BJ)": 2.34}, "band_edges_from_the_vacuum_eV": {"r²SCAN+rVV10": {"highest_filled": -5.8, "lowest_empty": -3.92}, "HSE06-D3(BJ)": {"highest_filled": -6.03, "lowest_empty": -3.69}}, "dipole_e_Å": -0.25, "positions_Å": "P2 3.84 1.14 15.16; P3 7.69 1.14 15.16; Ga5 5.77 2.28 14.56; P17 5.77 4.02 13.04"}, {"state": "C₂H₅ in the gas", "formula": "C₂H₅", "bonded_neighbours_Å": {"C1": "H6 1.08, H7 1.08, C2 1.48"}, "bader_charges_e": {"C1": -0.07}, "moments_muB": {"molecule": 1.0, "C1": 0.74}, "homo_lumo_gap_eV": {"r²SCAN+rVV10": 3.42, "HSE06-D3(BJ)": 4.01}}]}, "run_times": ["relaxations with the learned potential PET-MAD and D3(BJ), 2 runs (72 to 79 atoms): 25 to 31 s each on 8 vCPUs (AMD EPYC).", "r²SCAN+rVV10 relaxation in our DFT code, with the learned potential PET-MAD choosing the steps, 4 runs (72 to 79 atoms): 28 to 776 s each on 16 vCPUs (AMD EPYC, Intel Xeon).", "r²SCAN+rVV10 single point in our DFT code, with a search for lower electronic states, 4 runs (72 to 79 atoms): 75 to 252 s each on 16 vCPUs (AMD EPYC, Intel Xeon).", "rev-vdW-DF2 single point in our DFT code, with a search for lower electronic states, 2 runs (72 to 79 atoms): 55 to 244 s each on 16 vCPUs (AMD EPYC, Intel Xeon).", "RPBE single point in our DFT code, with a search for lower electronic states, 2 runs (72 to 79 atoms): 35 to 76 s each on 16 vCPUs (AMD EPYC).", "HSE06-D3(BJ) single point in our DFT code, with a search for lower electronic states, 2 runs (72 to 79 atoms): 19 to 22 s each on one H100.", "ωB97M-V single point in our DFT code, with a search for lower electronic states (72 atoms): 38 s on one H200.", "r²SCAN+rVV10 relaxation of a molecule in our DFT code, with the learned potential PET-MAD choosing the steps (7 atoms): 41 s on 8 vCPUs (AMD EPYC).", "r²SCAN+rVV10 single point of a molecule in our DFT code, with a search for lower electronic states (7 atoms): 25 s on 8 vCPUs (AMD EPYC).", "rev-vdW-DF2 single point of a molecule in our DFT code, with a search for lower electronic states (7 atoms): 16 s on 8 vCPUs (AMD EPYC).", "RPBE single point of a molecule in our DFT code, with a search for lower electronic states (7 atoms): 10 s on 8 vCPUs (AMD EPYC).", "HSE06-D3(BJ) single point of a molecule in our DFT code, with a search for lower electronic states (7 atoms): 13 s on 8 vCPUs (AMD EPYC).", "ωB97M-V single point of a molecule in our DFT code, with a search for lower electronic states (7 atoms): 29 s on 8 vCPUs (AMD EPYC)."]}